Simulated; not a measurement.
{"formula": "Sn2S3", "space_group": "Pnma", "property": "point defect", "of": {"defect": "O on S's site", "site": ["S", "4c", 0.2844, 0.25, 0.7122]}, "method": {"name": "HSE06 supercell at one k-point, with the atoms relaxed from where r²SCAN+rVV10 left them after a search in PBEsol, and corrected for its size, with r²SCAN+rVV10's changes of energy in a larger supercell of 120 atoms", "program": "VASP 6.6.1, with our DFT code for the band gap and the permittivities, and pydefect 0.10.1 for the correction", "known_error": "This sort of defect wasn't checked systematically, but donors' levels deeper than 0.1 eV were 0.3 eV from measured ones on average, and anion vacancies' 0.5 eV; those tests had no larger supercell and no relaxation in the hybrid."}, "notes": ["An electron that might trap itself beside it wasn't sought. Only the nearest neighbours are listed, so longer bonds may be left out. An element's sites are numbered in the order in which the structure lists them."], "caution": "The crystal's structure or ground state is in some doubt; see the notes after the results.", "structure": {"cell": {"a": 8.974, "b": 3.758, "c": 14.084}, "sites": [["Sn", "4c", 0.0213, 0.25, 0.1682], ["Sn", "4c", 0.163, 0.25, 0.5517], ["S", "4c", 0.0199, 0.25, 0.3935], ["S", "4c", 0.1633, 0.25, 0.996], ["S", "4c", 0.2844, 0.25, 0.7122]], "relaxed_in": "r²SCAN+rVV10", "starting_structure": "a measured one from the Crystallography Open Database"}, "values": {"host_band_gap_eV": 1.33, "stable_charges": [0], "transition_levels": []}, "ground_state": {"method": "r²SCAN+rVV10", "program": "our DFT code", "energy_above_hull_meV_per_atom": 0, "magnetic_order": "none"}, "notes_on_the_results": {"notes": ["Charges from +2 to −2 were calculated, in a supercell of 60 atoms whose images lie 9.7 Å apart. There, at one mean-value k-point, away from Γ, VASP relaxed 73 defect structures with PBEsol, and then, with r²SCAN+rVV10, the best at each charge that the defect held. A relaxation stops, often at its first step in the second functional, once it is predicted to gain under 4 meV more in the first or 8 meV in the second, and that gain is counted. One that runs out of steps may have up to 50 meV left. The size correction (after Kumagai and Oba) uses a static permittivity of 16 to 21 by axis. Each of three sites of S had its own search through the charges. The numbers here are for the site S3, on which the defect costs least in r²SCAN+rVV10, to within 0.1 eV, in mid-gap.", "VASP then relaxed the perfect cell and three of the defect's structures in HSE06, on the same lattice but without dispersion forces. The perfect cell's atoms moved by up to 0.04 Å, which gained 0.09 eV, and the defect's structures were given the same moves beforehand. The valence-band top is the perfect cell's highest level, moved by r²SCAN's step from its k-point to the true top. The gap of 1.33 eV is HSE06's by our DFT code on r²SCAN's structure, plus the 0.09 eV by which relaxing widened it at the cell's k-point. These values leave out spin–orbit coupling, which hardly changes the ground state's gap.", "With r²SCAN+rVV10, VASP also relaxed the states that are stable or nearly so in a larger supercell, of 120 atoms whose images lie 14.4 Å apart, and corrected them likewise. That changed their energies by +0.04 eV at 0. HSE06 wasn't run in that cell, and its energies at those charges are given the same changes.", "The defect is neutral at every Fermi level, with no level found in the gap. No positive state was found to be stable in the gap. No negative state was found to be stable in the gap.", "Counting from the valence-band top, the study from r²SCAN+rVV10's energies, in HSE06's gap of 1.24 eV on r²SCAN's structure, has no level in the gap.", "At a charge of 0, it has 3 Sn at 2.06 to 2.19 Å, where S had 3 Sn at 2.49 to 2.63 Å, and lies 0.7 Å off the site.", "The defect's own relaxation in HSE06 gained 0.02 eV at +2 and 0.00 eV at 0.", "The levels on the other sites are only for information, and are from r²SCAN+rVV10's energies in the first supercell, counted from HSE06's valence-band top. On S1 it costs 0.20 eV more in mid-gap, and has no level in the gap. On S2 it costs 0.22 eV more in mid-gap, and has no level in the gap.", "These further numbers aren't settled. A state at a charge of +1 isn't counted, since a carrier is held only weakly or loosely, and a distortion that wasn't calculated might trap it. If it is counted, then by HSE06's own states, at +2, +1 and 0, the uncounted state at a charge of +1 misses being stable by 2.14 eV.", "The remaining notes are on the crystal's structure and ground state.", "At its size, the gap in r²SCAN+rVV10 is typically 20 to 40% too narrow, by our tests, and can be under half the real one."]}, "run_times": {"this_property": ["Our DFT code, r²SCAN single point, 2 runs (20 atoms): 13 s (20 k-points) and 23 s (84 k-points) on 4 vCPUs (AMD EPYC).", "Our DFT code, r²SCAN single point with band energies, 3 runs (20 atoms, 48 k-points): from 8 s (bands at 18 k-points) to 13 s (bands at 75 k-points) on 16 vCPUs (AMD EPYC), summing to 31 s.", "Our DFT code, r²SCAN single point with band energies, 2 runs (20 atoms): 23 s (48 k-points, bands at 5 k-points) and 55 s (42 k-points, bands at 4 k-points) on 4 vCPUs (AMD EPYC).", "Our DFT code, HSE06 single point with band energies (20 atoms, 32 k-points, bands at 6 k-points): 1.7 min on 32 vCPUs (AMD EPYC).", "Our DFT code, r²SCAN DFPT Γ-point phonons, permittivity and Born charges with their ground state (20 atoms, 48 k-points, further k-points of its own for the field's response): 94 s on 16 vCPUs (AMD EPYC).", "pydefect, finite-size charge corrections, 72 runs: 2 to 4 s each on 4 vCPUs, summing to 2.5 min.", "Its runs, timed or not, include those on the perfect crystal, and the semilocal search for the defect's structures."]}}